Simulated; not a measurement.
{"formula": "Zr4Zn2O", "space_group": "C2/m", "property": "relaxed structure and formation energy", "method": {"name": "r²SCAN", "program": "dft", "known_error": "On alloys and other crystals with few anions or none in our tests, it missed measured formation enthalpies by 0.05 eV per atom and volumes by 1.5% on average. Its competing phases and elements may have used one too. Put on one zero, their energies agreed within 0.13 meV per atom in nine of ten, but about one magnetic run in fifty ended in another state."}, "notes": ["A learned potential took the relaxation's first steps, and DFT finished it. No distortion of lower symmetry was looked for, except any that an order of spins or orbitals brings, so the crystal may be unstable against one.", "The hull is built from a list of measured and predicted phases of these elements, in the same method. Most of those were relaxed by a learned potential and then loosely by DFT, which in a few left the potential's cell as it was.", "In our tests the cohesive energies of 22 transition metals missed by 0.4 eV per atom on average, and a compound carries its elements' errors in proportion.", "The states at the Fermi level are averaged over about 0.1 eV.", "A label such as Zr1 counts that element's sites, in the structure's order.", "The formation energy is relative to ω-Zr (lower in r²SCAN than its usual form), hcp Zn and O₂ molecules.", "Our list of phases has no other structure of this formula, so none was compared."], "values": {"formation_energy_eV_per_atom": -1.017, "energy_above_hull_meV_per_atom": 26, "cohesive_energy_eV_per_atom": 5.1, "band_gap_eV": 0.0, "states_at_fermi_level_per_eV_per_atom": 0.87, "unenhanced_sommerfeld_coefficient_mJ_per_K2_per_mol_of_atoms": 2.06, "density_g_per_cm3": 6.92, "volume_Å3_per_atom": 17.54, "magnetic_order": "none", "dimensions_of_bonding": 3, "is_polar": false, "nearest_neighbours_Å": {"Zr–O": 2.26, "Zn–Zn": 2.46}, "neighbours": {"Zr1": "1 O at 2.34 Å, 5 Zn (2 at 2.89, 2 at 2.92 and 1 at 3.23 Å) and 8 Zr at 3.25 to 3.38 Å", "Zr2": "2 O at 2.26 Å (97° apart), 3 Zn (2 at 2.78 and 1 at 2.90 Å) and 9 Zr at 3.00 to 3.38 Å", "Zn": "1 Zn at 2.46 Å and 8 Zr at 2.78 to 3.23 Å", "O": "6 Zr (4 at 2.26 and 2 at 2.34 Å) [OZr₆ octahedron, angles 83 to 97°]"}, "lowest_mixture_of_other_formulas": [{"formula": "Zr3ZnO", "space_group": "Cmcm", "share_of_atoms": 0.714, "formation_energy_eV_per_atom": -1.332, "structure_is_from": "OQMD"}, {"formula": "ZrZn", "space_group": "Pm-3m", "share_of_atoms": 0.286, "formation_energy_eV_per_atom": -0.322, "structure_is_from": "the Materials Project"}], "energy_above_that_mixture_meV_per_atom": 26}, "structure": {"cell": {"a": 11.202, "b": 3.385, "c": 7.944, "beta": 125.4}, "sites": [["Zr", "4i", 0.0971, 0, 0.3514], ["Zr", "4i", 0.3479, 0, 0.9464], ["Zn", "4i", 0.3782, 0, 0.3343], ["O", "2a", 0, 0, 0]], "relaxed_in": "r²SCAN", "before_relaxation": {"source": "a calculated one from the Alexandria database", "space_group": "C2/m", "cell": {"a": 11.297, "b": 3.388, "c": 8.009, "beta": 125.25}, "sites": [["Zr", "4i", 0.0995, 0, 0.3522], ["Zr", "4i", 0.3484, 0, 0.9476], ["Zn", "4i", 0.3779, 0, 0.334], ["O", "2a", 0, 0, 0]]}}, "notes_on_the_results": {"notes": ["The relaxed crystal is itself among the listed phases, one from Alexandria.", "No lower state came from starting with parallel or opposed spins."]}, "run_times": {"relaxation_and_ground_state": ["The learned potential PET-MAD, first guess at the structure, which DFT may not use (7 atoms): 8 s on 4 vCPUs (Intel Xeon).", "r²SCAN single point, 17 runs: from 6 s (7 atoms, 288 k-points, light settings) to 52 s (14 atoms, 144 k-points, spin-polarised, light settings) on 4 vCPUs, summing to 5.9 min.", "r²SCAN relaxation, 2 runs (7 atoms): 34 s (300 k-points, 5 steps) and 48 s (756 k-points, 4 steps) on 4 vCPUs (Intel Xeon).", "r²SCAN single point with band energies (7 atoms, 400 k-points, bands at 482 k-points): 17 s on 4 vCPUs (AMD EPYC).", "Together these used 31 vCPU-minutes."]}}